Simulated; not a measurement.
{"subject": "A step of wet etching: the Si–Si bond of SiH(SiH₃)₂–SiH₃, attacked in water by HF₂⁻, with 6 further water molecules", "context": "The cluster is a free molecule that stands for one site of silicon, with no lattice to hold it. The etchant is met in buffered and dilute HF. Clusters and etchants are crossed systematically, so this needn't be a workable etch, and one step's rate isn't a film's etch rate.", "cluster_smiles": "[SiH3][SiH:1]([SiH3])[SiH3:2]", "etchant_smiles": "[F-:3].F", "numbered_atoms": "1 is the centre, 2 leaves it, and 3 or an atom like it attacks. Protons on N, O, S and halogens are free to move, so the names are of the starting forms.", "total_charge": -1, "method": {"search": "A learned potential (OrbMol-v2), with a correction for the solvent that we fitted to DFT, searched at random for the complexes, intermediates and saddles, with protons passing directly or by way of the other molecules. It kept only paths on which the named etchant breaks the named bond, though a water may bind the centre too, and which leave the cluster's other bonds whole. So an attack by another of the molecules, on another bond or on a capping group may be faster. Most of that search ran on a quicker network that we taught to copy the potential, which then refined the lowest. All structures are closed shells, so no path by way of radicals, or of the solid's own electrons and holes, was searched.", "structures_and_vibrations": "B3LYP-D4 in PySCF, in a C-PCM continuum of water with SMD's radii (but at least 2 Å for metals), then converged the lowest candidates, followed each saddle downhill to both its ends by relaxations in short steps, and gave the vibrations, by differences of its forces. Its basis is def2-SVP on H to F, and def2-TZVP on heavier atoms without the main groups' f functions, with diffuse functions on N, chalcogens and halogens. Every structure, vibration and energy here is from DFT or beyond. ", "energies": "Final energies are single points by PySCF, in the def2-TZVPD basis with density fitting, in SMD's continuum of water at 25 °C, with SMD18's radii for Br and I and at least 2 Å for each metal. Elements past Kr have def2's scalar-relativistic core potentials, and there is no other relativity, no spin–orbit coupling and no counterpoise correction. The second continuum is C-PCM, with 1.2 times the van der Waals radii (1.32 Å for H, and at least 2.4 Å for metals) and no surface tensions. The values in a vacuum are on the same structures. There most ions with two or more negative charges don't bind their last electrons, which only the basis holds in. CCSD(T) is a composite estimate of its basis limit in a vacuum, with ωB97M-V's solvation energy added: Hartree–Fock in quadruple zeta, MP2's correlation extrapolated from triple and quadruple zeta (both by PySCF), and Psi4's DLPNO-CCSD(T) less its local MP2 in triple zeta, with its normal cut-offs, but for a tight one on pairs and looser ones on triples. The bases are jun-cc-pV(n+d)Z for H, B to F and Al to Cl, cc-pwCVnZ for the d block, and aug-cc-pwCVnZ less its highest diffuse shell for the heavier p block, with core potentials from Cu on. The d block's outer cores and the heavier p block's d shells are correlated, and other cores are frozen. On 14 small reactions of ours, the local approximation was 0.014 eV (0.6% of their mean size) from canonical CCSD(T) on average, and at most 0.04 eV (3%), and bound every complex a little too weakly.", "charges_and_bond_orders": "Charges, Wiberg's bond orders (both in intrinsic atomic orbitals) and frontier levels are ωB97M-V's in SMD. Atoms are numbered by their lines in that point's own structure, and angles are in degrees.", "free_energies": "A free energy adds to each method's energy the zero-point and thermal terms of a rigid rotor and harmonic oscillator, with Grimme's free-rotor entropy for soft modes, at 1 mol/L. Each state is the lowest arrangement that was found for it, with no symmetry number or entropy of conformers, so values are for one bond. Changes of conformer and of hydrogen bonds, the moves of protons away from an intermediate's centre or within the reactants' and products' complexes, and a metal's uptake of water are all taken to be fast.", "barriers_and_rates": "The barrier is the largest rise in free energy along the path, from the separate reactants, their complex, or any intermediate that is reached before that rise's top. B3LYP-D4, with estimated thermal terms, judges which minima off the path are so reached. But where such a minimum seemed deep enough to raise the barrier, and its way in lay within about 30 kJ/mol of that top, ωB97M-V at 25 °C settles it for all methods. Every method's barrier is along the path that is lowest by ωB97M-V, which needn't be its own lowest. Rates are Eyring's, with no tunnelling or recrossing. The continuum is that of pure water at 25 °C at every temperature, which is a rough stand-in for a hot or concentrated bath, and its own entropy is counted in the energy. Bringing molecules together costs a gas's entropy here, so a barrier from the separate reactants probably grows too fast with temperature, by roughly 15 kJ/mol in 100 K, and these rates give no reliable activation energy."}, "known_errors": "These calculations missed their check against measurements, in every method. On 31 measured rates of molecules in water, ωB97M-V's barriers are 13 kJ/mol (17%) off on average, which is over a hundredfold in rate. It orders 49 of 53 clearly different pairs of molecules' rates rightly, but its differences are about as far off as the measured ones are large. Against 19 etch rates of Si, Ge and their compounds, each taken as one site's barrier, it's 27 kJ/mol (30%) off, and orders only 16 of 21 clear pairs rightly, so it doesn't predict selectivities. Its 22 activation energies are 30 kJ/mol (51%) too low on average. No molecule tested an oxidation, fluoride's attack on Si, or any bond of Si or Ge but Si–O, and nothing tested HfO₂, ZrO₂, a low-k film or any III–V compound but AlN. For Si–Si and Si–H bonds, ωB97M-V's barriers are 4 kJ/mol (5%) off on average against five etch rates of silicon, in baths with no oxidant. In our own tests, three new searches in place of the one, with an earlier and less thorough way of following them up, moved 102 barriers by 4 kJ/mol (6%) on average, 13 of them by over 10, and by at most 26. Converging and vibrating the structures again in a triple-zeta basis on every atom moved 21 smaller cases' barriers by 1.2 kJ/mol (1.4%) on average, and by at most 4. The forces leave out the grid's response. Adding it, on a finer grid, moved 34 structures' free energies by 0.3 kJ/mol on average (0.4% of a typical barrier), and by at most 3.", "separate_reactants": {"about": "The zero of every level is the cluster alone at 1 mol/L, and the etchant together with its waters at 1 mol/L, each in the continuum.", "cluster": {"centre": "Si2", "centre's_charge": -0.0, "centre's_neighbours": [{"atoms": "Si2–Si4", "group": "SiH₃, which leaves", "length_ang": 2.346, "bond_order": 1.0, "charge": 0.41}, {"atoms": "Si2–Si1", "group": "SiH₃", "length_ang": 2.346, "bond_order": 1.0, "charge": 0.41, "angle_from_the_leaving_atom": 110}, {"atoms": "Si2–Si3", "group": "SiH₃", "length_ang": 2.346, "bond_order": 1.0, "charge": 0.41, "angle_from_the_leaving_atom": 110}, {"atoms": "Si2–H8", "group": "H", "length_ang": 1.491, "bond_order": 0.96, "charge": -0.09, "angle_from_the_leaving_atom": 109}], "highest_filled_eV": -9.767, "lowest_empty_eV": 1.078}, "etchant_with_its_waters": {"molecules": "HF₂⁻ + 6 H₂O", "highest_filled_eV": -11.17}}, "mechanism": "associative: the centre takes a new group, and the bond breaks afterwards", "lowest_path_found": [{"point": "the reactants' complex", "molecules": "Si₄H₁₀ + HF₂⁻ + 6 H₂O", "free_energy_at_25_C_kJ_per_mol": {"ωB97M-V": 32.3, "PBE0-D3(BJ)": 33.8, "r²SCAN-D4": 32.4, "LC-ωPBE-D3(BJ)": 33.1, "ωB97M-V in C-PCM": 37.3}, "energy_without_thermal_terms_by_ωB97M-V_kJ_per_mol": -18.7, "centre": "Si2", "centre's_charge": -0.01, "centre's_neighbours": [{"atoms": "Si2–Si4", "group": "SiH₃, which leaves", "length_ang": 2.348, "bond_order": 1.0, "charge": 0.41}, {"atoms": "Si2–Si1", "group": "SiH₃", "length_ang": 2.348, "bond_order": 1.0, "charge": 0.41, "angle_from_the_leaving_atom": 115}, {"atoms": "Si2–Si3", "group": "SiH₃", "length_ang": 2.347, "bond_order": 1.0, "charge": 0.41, "angle_from_the_leaving_atom": 110}, {"atoms": "Si2–H16", "group": "H", "length_ang": 1.493, "bond_order": 0.96, "charge": -0.09, "angle_from_the_leaving_atom": 107}]}, {"point": "saddle 1", "what": "Between the two ends of its descents, Si2–F6 forms.", "unstable_mode_per_cm": "92i", "that_mode_mostly_changes": ["Si2–F6"], "free_energy_at_25_C_kJ_per_mol": {"ωB97M-V": 82.9, "PBE0-D3(BJ)": 83.0, "r²SCAN-D4": 86.2, "LC-ωPBE-D3(BJ)": 83.4, "ωB97M-V in C-PCM": 84.3}, "energy_without_thermal_terms_by_ωB97M-V_kJ_per_mol": 34.5, "centre": "Si2", "centre's_charge": 0.22, "centre's_neighbours": [{"atoms": "Si2–Si4", "group": "SiH₃, which leaves", "length_ang": 2.409, "bond_order": 0.89, "charge": 0.25}, {"atoms": "Si2–Si1", "group": "SiH₃", "length_ang": 2.337, "bond_order": 0.99, "charge": 0.38, "angle_from_the_leaving_atom": 96}, {"atoms": "Si2–Si3", "group": "SiH₃", "length_ang": 2.339, "bond_order": 0.97, "charge": 0.4, "angle_from_the_leaving_atom": 100}, {"atoms": "Si2–F6", "group": "F", "length_ang": 2.161, "bond_order": 0.16, "charge": -0.73, "hydrogen_bonds_accepted": 1, "angle_from_the_leaving_atom": 176}, {"atoms": "Si2–H16", "group": "H", "length_ang": 1.484, "bond_order": 0.93, "charge": -0.13, "angle_from_the_leaving_atom": 97}]}, {"point": "intermediate 1", "what": "an adduct", "molecules": "Si₄H₁₀F⁻ + HF + 6 H₂O", "free_energy_at_25_C_kJ_per_mol": {"ωB97M-V": 71.6, "PBE0-D3(BJ)": 70.6, "r²SCAN-D4": 75.0, "LC-ωPBE-D3(BJ)": 75.7, "ωB97M-V in C-PCM": 72.0}, "energy_without_thermal_terms_by_ωB97M-V_kJ_per_mol": 24.5, "centre": "Si2", "centre's_charge": 0.37, "centre's_neighbours": [{"atoms": "Si2–Si4", "group": "SiH₃, which leaves", "length_ang": 2.491, "bond_order": 0.78, "charge": 0.16}, {"atoms": "Si2–Si1", "group": "SiH₃", "length_ang": 2.342, "bond_order": 0.97, "charge": 0.34, "angle_from_the_leaving_atom": 90}, {"atoms": "Si2–Si3", "group": "SiH₃", "length_ang": 2.341, "bond_order": 0.97, "charge": 0.35, "angle_from_the_leaving_atom": 90}, {"atoms": "Si2–F6", "group": "F", "length_ang": 1.874, "bond_order": 0.28, "charge": -0.68, "hydrogen_bonds_accepted": 1, "angle_from_the_leaving_atom": 175}, {"atoms": "Si2–H16", "group": "H", "length_ang": 1.492, "bond_order": 0.89, "charge": -0.15, "angle_from_the_leaving_atom": 88}]}, {"point": "held point 1", "what": "No lower saddle was found for this part, in which Si2–Si4 breaks. In its place this is the structure relaxed with Si2–Si4 held apart, from which DFT falls to the bonded side when it's let go.", "force_left_on_that_bond_eV_per_ang": 0.13, "free_energy_at_25_C_kJ_per_mol": {"ωB97M-V": 123.8, "PBE0-D3(BJ)": 139.5, "r²SCAN-D4": 136.6, "LC-ωPBE-D3(BJ)": 144.3, "ωB97M-V in C-PCM": 125.7}, "energy_without_thermal_terms_by_ωB97M-V_kJ_per_mol": 83.5, "centre": "Si2", "centre's_charge": 0.72, "centre's_neighbours": [{"atoms": "Si2–Si4", "group": "SiH₃, which leaves", "length_ang": 4.616, "bond_order": 0, "charge": -0.31}, {"atoms": "Si2–Si1", "group": "SiH₃", "length_ang": 2.355, "bond_order": 0.97, "charge": 0.35, "angle_from_the_leaving_atom": 65}, {"atoms": "Si2–Si3", "group": "SiH₃", "length_ang": 2.357, "bond_order": 0.97, "charge": 0.36, "angle_from_the_leaving_atom": 62}, {"atoms": "Si2–F6", "group": "F", "length_ang": 1.654, "bond_order": 0.59, "charge": -0.6, "hydrogen_bonds_accepted": 0, "angle_from_the_leaving_atom": 154}, {"atoms": "Si2–H16", "group": "H", "length_ang": 1.471, "bond_order": 0.92, "charge": -0.14, "angle_from_the_leaving_atom": 101}]}, {"point": "intermediate 2", "what": "an intermediate with the bond broken and a new group on the centre", "molecules": "Si₃H₇F + SiH₃⁻ + HF + 6 H₂O", "free_energy_at_25_C_kJ_per_mol": {"ωB97M-V": 111.7, "PBE0-D3(BJ)": 120.6, "r²SCAN-D4": 124.5, "LC-ωPBE-D3(BJ)": 129.2, "ωB97M-V in C-PCM": 116.9}, "energy_without_thermal_terms_by_ωB97M-V_kJ_per_mol": 67.1, "centre": "Si2", "centre's_charge": 0.66, "centre's_neighbours": [{"atoms": "Si2–Si4", "group": "SiH₃, which leaves", "length_ang": 3.497, "bond_order": 0.06, "charge": -0.2}, {"atoms": "Si2–Si1", "group": "SiH₃", "length_ang": 2.35, "bond_order": 0.97, "charge": 0.37, "angle_from_the_leaving_atom": 81}, {"atoms": "Si2–Si3", "group": "SiH₃", "length_ang": 2.348, "bond_order": 0.97, "charge": 0.38, "angle_from_the_leaving_atom": 87}, {"atoms": "Si2–F6", "group": "F", "length_ang": 1.681, "bond_order": 0.53, "charge": -0.6, "hydrogen_bonds_accepted": 1, "angle_from_the_leaving_atom": 163}, {"atoms": "Si2–H16", "group": "H", "length_ang": 1.476, "bond_order": 0.92, "charge": -0.14, "angle_from_the_leaving_atom": 61}]}, {"point": "saddle 2", "what": "Between the two ends of its descents, H23 moves from O9 to Si4 and H29 moves from F5 to O9.", "unstable_mode_per_cm": "942i", "that_mode_mostly_changes": ["O9–H23", "Si4–H23"], "free_energy_at_25_C_kJ_per_mol": {"ωB97M-V": 121.9, "PBE0-D3(BJ)": 128.9, "r²SCAN-D4": 125.8, "LC-ωPBE-D3(BJ)": 132.2, "ωB97M-V in C-PCM": 127.5}, "energy_without_thermal_terms_by_ωB97M-V_kJ_per_mol": 82.7, "centre": "Si2", "centre's_charge": 0.68, "centre's_neighbours": [{"atoms": "Si2–Si4", "group": "SiH₃, which leaves", "length_ang": 3.542, "bond_order": 0.04, "charge": -0.02}, {"atoms": "Si2–Si1", "group": "SiH₃", "length_ang": 2.354, "bond_order": 0.97, "charge": 0.38, "angle_from_the_leaving_atom": 80}, {"atoms": "Si2–Si3", "group": "SiH₃", "length_ang": 2.352, "bond_order": 0.97, "charge": 0.37, "angle_from_the_leaving_atom": 87}, {"atoms": "Si2–F6", "group": "F", "length_ang": 1.667, "bond_order": 0.56, "charge": -0.59, "hydrogen_bonds_accepted": 1, "angle_from_the_leaving_atom": 163}, {"atoms": "Si2–H16", "group": "H", "length_ang": 1.474, "bond_order": 0.92, "charge": -0.14, "angle_from_the_leaving_atom": 59}], "other_changing_bonds": [{"atoms": "Si4–H23", "length_ang": 1.914, "bond_order": 0.47}, {"atoms": "F5–H29", "length_ang": 1.36, "bond_order": 0.24}, {"atoms": "O9–H23", "length_ang": 1.175, "bond_order": 0.46}, {"atoms": "O9–H29", "length_ang": 1.063, "bond_order": 0.6}]}, {"point": "the products' complex", "molecules": "Si₃H₇F₂⁻ + SiH₄ + 6 H₂O", "free_energy_at_25_C_kJ_per_mol": {"ωB97M-V": -46.9, "PBE0-D3(BJ)": -10.6, "r²SCAN-D4": -23.0, "LC-ωPBE-D3(BJ)": -29.4, "ωB97M-V in C-PCM": -39.8}, "energy_without_thermal_terms_by_ωB97M-V_kJ_per_mol": -84.9, "centre": "Si2", "centre's_charge": 0.74, "centre's_neighbours": [{"atoms": "Si2–Si4", "group": "SiH₄, which leaves", "length_ang": 4.108, "bond_order": 0, "charge": 0.58}, {"atoms": "Si2–Si1", "group": "SiH₃", "length_ang": 2.344, "bond_order": 0.97, "charge": 0.35}, {"atoms": "Si2–Si3", "group": "SiH₃", "length_ang": 2.345, "bond_order": 0.97, "charge": 0.37}, {"atoms": "Si2–F5", "group": "F", "length_ang": 2.136, "bond_order": 0.21, "charge": -0.62, "hydrogen_bonds_accepted": 3}, {"atoms": "Si2–F6", "group": "F", "length_ang": 1.708, "bond_order": 0.49, "charge": -0.64, "hydrogen_bonds_accepted": 0}, {"atoms": "Si2–H16", "group": "H", "length_ang": 1.481, "bond_order": 0.92, "charge": -0.15}]}], "barrier": {"at_25_C_kJ_per_mol": {"ωB97M-V": 123.8, "PBE0-D3(BJ)": 139.5, "r²SCAN-D4": 136.6, "LC-ωPBE-D3(BJ)": 144.3, "ωB97M-V in C-PCM": 127.5}, "range_over_the_methods_kJ_per_mol": 20.5, "that_range_as_percent_of_ωB97M-V's_barrier": 17, "by_ωB97M-V_it_runs": "from the separate reactants to held point 1", "its_parts_by_ωB97M-V_kJ_per_mol": {"energy_in_a_vacuum": 104.6, "the_continuum": -21.1, "zero_point_energy": -5.9, "thermal_enthalpy": 6.2, "minus_T_times_entropy": 40.0}, "the_same_rise_by_the_structures'_B3LYP-D4_kJ_per_mol": 147.2}, "rates": [{"celsius": 25, "barrier_by_ωB97M-V_kJ_per_mol": 123.8, "log10_of_the_rate_per_second_with_1_mol_per_L_of_etchant": {"ωB97M-V": -8.9, "PBE0-D3(BJ)": -11.6, "r²SCAN-D4": -11.1, "LC-ωPBE-D3(BJ)": -12.5, "ωB97M-V in C-PCM": -9.5}, "log10_of_the_dilute_rate_constant_from_the_separate_reactants_by_ωB97M-V_L_per_mol_s": -8.9}, {"celsius": 80, "barrier_by_ωB97M-V_kJ_per_mol": 132.1, "log10_of_the_rate_per_second_with_1_mol_per_L_of_etchant": {"ωB97M-V": -6.7, "PBE0-D3(BJ)": -9.0, "r²SCAN-D4": -8.6, "LC-ωPBE-D3(BJ)": -9.7, "ωB97M-V in C-PCM": -7.4}}], "another_path": {"mechanism": "associative: the centre takes a new group, and the bond breaks afterwards", "points": ["the reactants' complex", "saddle 1", "intermediate 1", {"point": "saddle 3", "what": "Between the two ends of its descents, Si2–Si4 breaks, H24 moves from O7 to Si4 and H29 moves from O9 to O7.", "unstable_mode_per_cm": "590i", "that_mode_mostly_changes": ["Si4–H24", "O7–H24"], "free_energy_at_25_C_kJ_per_mol": {"ωB97M-V": 135.1, "PBE0-D3(BJ)": 139.1, "r²SCAN-D4": 133.9, "LC-ωPBE-D3(BJ)": 143.8, "ωB97M-V in C-PCM": 134.3}, "energy_without_thermal_terms_by_ωB97M-V_kJ_per_mol": 96.6, "centre": "Si2", "centre's_charge": 0.7, "centre's_neighbours": [{"atoms": "Si2–Si4", "group": "SiH₃, which leaves", "length_ang": 3.481, "bond_order": 0.08, "charge": -0.12}, {"atoms": "Si2–Si1", "group": "SiH₃", "length_ang": 2.353, "bond_order": 0.97, "charge": 0.36, "angle_from_the_leaving_atom": 84}, {"atoms": "Si2–Si3", "group": "SiH₃", "length_ang": 2.353, "bond_order": 0.97, "charge": 0.37, "angle_from_the_leaving_atom": 90}, {"atoms": "Si2–F6", "group": "F", "length_ang": 1.667, "bond_order": 0.57, "charge": -0.61, "hydrogen_bonds_accepted": 0, "angle_from_the_leaving_atom": 160}, {"atoms": "Si2–H16", "group": "H", "length_ang": 1.484, "bond_order": 0.91, "charge": -0.14, "angle_from_the_leaving_atom": 57}], "other_changing_bonds": [{"atoms": "Si4–H24", "length_ang": 1.981, "bond_order": 0.4}, {"atoms": "O7–H24", "length_ang": 1.135, "bond_order": 0.5}, {"atoms": "O7–H29", "length_ang": 1.028, "bond_order": 0.66}, {"atoms": "O9–H29", "length_ang": 1.546, "bond_order": 0.19}]}, "the products' complex"], "barrier_at_25_C_kJ_per_mol": {"ωB97M-V": 135.1, "PBE0-D3(BJ)": 139.1, "r²SCAN-D4": 133.9, "LC-ωPBE-D3(BJ)": 143.8, "ωB97M-V in C-PCM": 134.3}}, "net_reaction": {"about": "That bond's reaction with the neutral reagent, between separate molecules in the continuum with no explicit water, each at 1 mol/L but for water, which is pure. Against eight measured equilibria, ωB97M-V's net reactions are 28 kJ/mol (109%) too favourable for the four in which HF replaces a borate's OH, and 6 (47%) off on average for the rest. Against the NBS tables (Wagman et al., J. Phys. Chem. Ref. Data 11, Suppl. 2, 1982), ωB97M-V in SMD hydrates a lone HF 14 kJ/mol (43%) too weakly, and a water 4 kJ/mol (16%) too strongly, which by itself makes the side with HF too high.", "smiles": "F + [SiH3][SiH]([SiH3])[SiH3] >> F[SiH]([SiH3])[SiH3] + [SiH4]", "free_energy_at_25_C_kJ_per_mol": {"ωB97M-V": -92.4, "PBE0-D3(BJ)": -68.5, "r²SCAN-D4": -85.0, "LC-ωPBE-D3(BJ)": -76.4, "CCSD(T)": -84.6, "ωB97M-V in C-PCM": -93.7}, "energy_without_thermal_terms_by_ωB97M-V_kJ_per_mol": -83.6}, "other_saddles_or_held_points": {"about": "These are the structures' own B3LYP-D4 energies, with no thermal terms, above the reactants' complex. None is on the paths above.", "list": [{"between": ["the products' complex", "an intermediate with the bond broken and a new group on the centre"], "is_a_saddle": true, "energy_kJ_per_mol": 99.4, "changing_bonds_ang": ["Si–H 2.24", "O–H 1.03", "O–H 1.24", "O–H 1.18"]}, {"between": ["intermediate 2", "an intermediate with the bond broken and a new group on the centre"], "is_a_saddle": true, "energy_kJ_per_mol": 111.3, "changing_bonds_ang": ["Si–F 2.49", "F–H 1.17", "O–H 1.18"]}]}, "starts_in_the_search": 7959, "doubts": ["Some of these results are doubtful; see the notes after them."], "series": ["Si–SiH₃, with H or SiH₃ on the centre, in which what changes is the number of SiH₃ groups on the centre", "SiH–SiH₃, with SiH₃ or GeH₃ on the centre, in which what changes is the number of GeH₃ groups on the centre", "MH with three M′H₃ groups, one of which leaves, in which what changes is the elements M and M′", "SiH–SiH₃, with SiH₃ or OSiH₃ on the centre, in which what changes is the number of OSiH₃ groups on the centre", "SiH(SiH₃)₂–SiH₃ with each etchant"], "structures_ang": {"the separate cluster": ["Si -0.854 -2.035 -0.219", "Si -0.554 0.232 0.304", "Si -0.176 1.452 -1.663", "Si 1.281 0.477 1.745", "H 0.366 -2.557 -0.890", "H -1.093 -2.835 1.012", "H -2.010 -2.222 -1.136", "H -1.780 0.748 0.977", "H 1.048 0.942 -2.337", "H 0.017 2.896 -1.365", "H -1.322 1.314 -2.602", "H 1.491 1.907 2.096", "H 1.077 -0.292 3.001", "H 2.510 -0.028 1.078"], "the reactants' complex": ["Si -1.685 -2.620 0.026", "Si -0.270 -3.112 -1.782", "Si 1.753 -4.006 -0.994", "Si 0.150 -1.307 -3.223", "F 0.468 0.387 2.896", "F 1.136 2.566 3.111", "O -1.995 1.083 1.830", "O 2.253 2.621 0.552", "O 1.292 0.011 0.289", "O -1.098 3.738 1.964", "O -0.123 3.487 -0.656", "O -1.185 0.890 -0.756", "H -2.870 -1.838 -0.413", "H -2.166 -3.901 0.612", "H -0.973 -1.865 1.085", "H -0.948 -4.166 -2.593", "H 1.504 -5.215 -0.164", "H 2.469 -3.005 -0.161", "H 2.635 -4.391 -2.128", "H -1.103 -0.570 -3.537", "H 0.712 -1.830 -4.498", "H 1.130 -0.358 -2.641", "H 0.812 1.475 3.027", "H -1.199 0.691 2.249", "H -1.833 2.052 1.914", "H 1.967 2.737 1.481", "H 2.030 1.677 0.372", "H 0.466 0.209 -0.200", "H 1.012 0.014 1.228", "H -0.298 3.434 2.441", "H -0.811 3.756 1.021", "H 0.772 3.261 -0.309", "H -0.533 2.610 -0.824", "H -1.870 0.579 -1.365", "H -1.601 0.907 0.146"], "saddle 1": ["Si -2.071 0.717 1.708", "Si -1.785 1.048 -0.588", "Si -2.986 2.799 -1.569", "Si -3.143 -0.817 -1.285", "F 1.634 0.409 2.947", "F -0.534 2.742 -0.102", "O 1.792 1.952 0.663", "O 2.792 0.197 -1.070", "O 2.110 -1.801 2.219", "O 0.185 -2.724 0.594", "O 4.188 -1.518 0.530", "O 1.023 -1.756 -1.814", "H -1.418 1.706 2.605", "H -1.584 -0.637 2.105", "H -3.532 0.741 2.011", "H -0.526 0.586 -1.223", "H -4.261 2.348 -2.202", "H -3.354 3.842 -0.573", "H -2.191 3.461 -2.641", "H -3.194 -0.975 -2.775", "H -4.576 -0.712 -0.862", "H -2.687 -2.151 -0.775", "H 1.836 -0.582 2.620", "H 1.676 1.454 1.498", "H 0.877 2.256 0.390", "H 2.407 0.885 -0.449", "H 3.245 0.690 -1.770", "H 1.366 -2.140 1.645", "H 2.903 -1.751 1.617", "H -0.680 -2.333 0.793", "H 0.433 -2.363 -0.297", "H 4.383 -2.325 0.028", "H 3.762 -0.904 -0.119", "H 1.635 -1.011 -1.591", "H 0.278 -1.334 -2.268"], "intermediate 1": ["Si -2.079 0.726 1.684", "Si -1.676 1.286 -0.554", "Si -3.199 2.741 -1.574", "Si -3.058 -0.657 -1.273", "F 1.614 0.336 2.976", "F -0.519 2.681 -0.076", "O 1.899 1.929 0.771", "O 2.945 0.195 -0.980", "O 2.011 -1.868 2.196", "O 0.159 -2.677 0.436", "O 4.188 -1.624 0.634", "O 1.094 -1.610 -1.892", "H -1.550 1.664 2.716", "H -1.523 -0.620 2.005", "H -3.553 0.631 1.899", "H -0.539 0.705 -1.325", "H -4.527 2.603 -0.910", "H -2.854 4.193 -1.549", "H -3.406 2.379 -3.007", "H -2.937 -0.949 -2.744", "H -4.544 -0.613 -1.047", "H -2.655 -1.959 -0.634", "H 1.780 -0.659 2.623", "H 1.754 1.404 1.587", "H 1.001 2.217 0.478", "H 2.553 0.873 -0.358", "H 3.453 0.694 -1.637", "H 1.285 -2.157 1.572", "H 2.838 -1.838 1.639", "H -0.725 -2.311 0.594", "H 0.450 -2.283 -0.427", "H 4.381 -2.423 0.120", "H 3.821 -0.976 -0.018", "H 1.742 -0.918 -1.609", "H 0.377 -1.113 -2.317"], "held point 1": ["Si -1.806 1.624 -1.693", "Si -0.783 1.376 0.413", "Si -2.116 0.439 2.116", "Si -3.743 -1.982 -0.715", "F 1.339 0.358 2.859", "F -0.399 2.906 0.911", "O 3.113 1.383 1.004", "O 2.330 1.832 -1.640", "O 1.295 -1.746 1.752", "O -0.377 -2.053 -0.311", "O 3.312 -1.258 0.014", "O 1.450 -0.739 -2.044", "H -1.646 0.401 -2.517", "H -1.147 2.759 -2.401", "H -3.251 1.940 -1.562", "H 0.505 0.681 0.265", "H -3.556 0.486 1.755", "H -1.731 -0.960 2.415", "H -1.927 1.256 3.348", "H -4.275 -2.864 -1.848", "H -4.634 -0.775 -1.007", "H -4.616 -2.578 0.392", "H 1.275 -0.588 2.372", "H 3.830 1.875 1.431", "H 2.482 1.148 1.720", "H 2.565 1.781 -0.685", "H 1.719 2.581 -1.713", "H 0.548 -1.826 1.093", "H 2.099 -1.682 1.165", "H -1.362 -1.937 -0.450", "H 0.082 -1.554 -1.019", "H 2.736 -1.186 -0.780", "H 3.408 -0.329 0.317", "H 1.670 0.225 -1.992", "H 1.611 -0.994 -2.965"], "intermediate 2": ["Si -2.348 1.545 1.912", "Si -1.169 1.134 -0.079", "Si -2.495 0.786 -1.985", "Si -1.909 -2.164 0.821", "F 1.206 0.654 3.052", "F -0.352 2.573 -0.374", "O 2.050 2.478 1.226", "O 3.115 0.891 -0.703", "O 1.066 -1.569 2.230", "O 0.500 -2.145 -1.971", "O 2.477 -1.715 -0.034", "O 1.254 0.475 -2.793", "H -2.043 2.911 2.423", "H -2.006 0.565 2.973", "H -3.810 1.470 1.654", "H -0.056 0.176 0.068", "H -3.926 0.673 -1.596", "H -2.364 1.938 -2.921", "H -2.100 -0.446 -2.710", "H -3.351 -2.628 1.003", "H -1.769 -2.691 -0.614", "H -2.298 -0.734 0.363", "H 0.134 -1.807 1.944", "H 1.732 1.845 1.909", "H 1.246 2.760 0.756", "H 2.790 1.500 0.012", "H 4.032 1.147 -0.879", "H 1.612 -1.629 1.389", "H 1.122 -0.342 2.672", "H -0.350 -2.323 -1.520", "H 0.605 -2.868 -2.609", "H 1.808 -1.930 -0.723", "H 2.767 -0.799 -0.254", "H 1.910 0.682 -2.094", "H 0.920 -0.411 -2.546"], "saddle 2": ["Si -2.235 1.582 1.908", "Si -1.105 1.202 -0.121", "Si -2.475 0.797 -1.990", "Si -1.777 -2.138 0.850", "F 0.986 0.762 2.917", "F -0.325 2.641 -0.438", "O 2.057 2.454 1.323", "O 3.029 0.928 -0.671", "O 0.944 -1.544 2.176", "O 0.537 -2.185 -2.017", "O 2.455 -1.691 -0.021", "O 1.218 0.481 -2.795", "H -1.698 2.809 2.557", "H -2.126 0.447 2.855", "H -3.678 1.814 1.627", "H -0.011 0.220 -0.007", "H -3.905 0.747 -1.588", "H -2.314 1.898 -2.981", "H -2.123 -0.484 -2.653", "H -3.030 -2.746 1.437", "H -1.706 -2.905 -0.462", "H -2.380 -0.846 0.298", "H -0.119 -1.805 1.746", "H 1.623 1.806 1.958", "H 1.320 2.900 0.875", "H 2.715 1.517 0.071", "H 3.946 1.187 -0.849", "H 1.548 -1.597 1.374", "H 0.945 -0.530 2.493", "H -0.307 -2.437 -1.600", "H 0.710 -2.877 -2.674", "H 1.810 -1.928 -0.723", "H 2.723 -0.767 -0.239", "H 1.848 0.704 -2.077", "H 0.902 -0.414 -2.560"], "the products' complex": ["Si -1.977 0.923 1.057", "Si -1.795 -0.808 -0.514", "Si -1.578 -0.213 -2.772", "Si -3.925 -2.628 2.491", "F 0.233 -0.135 -0.501", "F -3.406 -1.375 -0.512", "O 3.916 0.772 1.199", "O 3.653 0.879 -1.596", "O 2.363 3.137 1.295", "O 1.231 2.242 -1.124", "O 2.159 -1.482 -1.804", "O 1.630 -0.751 1.704", "H -1.064 0.707 2.212", "H -3.359 1.066 1.595", "H -1.607 2.223 0.433", "H -1.158 -2.073 -0.081", "H -0.482 -0.978 -3.428", "H -2.823 -0.453 -3.556", "H -1.246 1.233 -2.897", "H -4.173 -3.201 3.839", "H -5.073 -1.769 2.114", "H -2.682 -1.821 2.536", "H -3.773 -3.735 1.518", "H 3.920 0.783 0.213", "H 2.968 2.365 1.364", "H 3.235 0.001 -1.753", "H 2.880 1.483 -1.554", "H 1.881 2.958 0.461", "H 1.846 -1.673 -2.701", "H 0.657 2.685 -1.766", "H 0.780 1.390 -0.907", "H 1.085 -0.520 0.916", "H 1.396 -1.044 -1.360", "H 3.151 0.194 1.425", "H 1.140 -0.384 2.455"], "saddle 3": ["Si 2.852 0.121 -0.436", "Si 2.098 -0.988 -2.369", "Si -0.099 -0.790 -3.189", "Si 1.059 -3.414 -0.099", "F -1.091 1.999 3.094", "F 2.987 -0.253 -3.574", "O -0.745 -0.972 0.525", "O -3.305 1.883 1.759", "O -0.256 1.270 -0.640", "O 0.583 2.921 1.365", "O -2.828 2.176 -0.910", "O -0.389 -0.454 3.052", "H 2.004 -0.043 0.763", "H 4.212 -0.399 -0.126", "H 2.985 1.571 -0.746", "H 2.570 -2.394 -2.418", "H -1.164 -1.132 -2.223", "H -0.309 0.591 -3.696", "H -0.211 -1.717 -4.351", "H 0.585 -4.353 0.996", "H 0.922 -4.324 -1.299", "H 2.553 -3.483 0.134", "H 0.097 1.881 0.057", "H -0.020 -1.779 0.193", "H -0.605 -0.813 1.520", "H -3.681 1.011 1.955", "H -2.453 1.922 2.283", "H -1.162 1.613 -0.835", "H -0.527 -0.085 0.053", "H -0.032 2.585 2.080", "H 1.475 2.696 1.666", "H -3.387 1.541 -1.384", "H -3.053 2.053 0.049", "H -0.991 -0.952 3.624", "H -0.674 0.509 3.127"]}, "notes_on_the_results": {"doubts": ["The highest point of the climb is held point 1, and no saddle, so the barrier is only a rough one."]}, "run_times": ["search by a learned potential (OrbMol-v2) plus a model of solvation (35 atoms): 897 s on 32 vCPUs (AMD EPYC).", "convergence of saddles, with the descents to their ends, by B3LYP-D4 in C-PCM water, in PySCF, 7 runs (35 atoms): 751 to 6,501 s each on 16 vCPUs (AMD EPYC, Intel Xeon).", "relaxation of the lowest candidates by B3LYP-D4 in C-PCM water, in PySCF, 5 runs (35 atoms): 575 to 981 s each on 16 vCPUs (AMD EPYC, Intel Xeon).", "vibrations by B3LYP-D4 in C-PCM water, in PySCF, 12 runs (35 atoms): 808 to 1,793 s each on 32 vCPUs (AMD EPYC, Intel Xeon).", "def2-TZVPD single points in PySCF, in four functionals in SMD water, and in ωB97M-V also in C-PCM and a vacuum, 12 runs (35 atoms): 770 to 1,069 s each on 8 vCPUs (AMD EPYC, Intel Xeon).", "search by a learned potential (OrbMol-v2) plus a model of solvation, 5 runs (11 to 35 atoms): 21 to 1,103 s each on 16 vCPUs (AMD EPYC, Intel Xeon).", "relaxed scan of a bond by B3LYP-D4 in C-PCM water, in PySCF (35 atoms): 830 s on 16 vCPUs (AMD EPYC).", "relaxation of the lowest candidates by B3LYP-D4 in C-PCM water, in PySCF, 6 runs (2 to 21 atoms): 12 to 281 s each on 4 vCPUs (AMD EPYC).", "vibrations by B3LYP-D4 in C-PCM water, in PySCF, 3 runs (14 to 21 atoms): 98 to 367 s each on 16 vCPUs (AMD EPYC, Intel Xeon).", "def2-TZVPD single points in PySCF, in four functionals in SMD water, and in ωB97M-V also in C-PCM and a vacuum, 6 runs (2 to 21 atoms): 11 to 374 s each on 4 vCPUs (AMD EPYC).", "search by a learned potential (OrbMol-v2) plus a model of solvation, 2 runs (2 to 5 atoms): 11 to 16 s each on 4 vCPUs (AMD EPYC).", "vibrations by B3LYP-D4 in C-PCM water, in PySCF, 3 runs (2 to 11 atoms): 7 to 182 s each on 4 vCPUs (AMD EPYC)."]}